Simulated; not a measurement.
{"formula": "Ni2RuInC", "space_group": "P4/mmm", "property": "Bader charges", "method": {"name": "r²SCAN, with Bader's analysis of the density", "program": "our DFT code", "known_error": "In our tests on over 100 crystals, our DFT code's and VASP's mean charges of an element differed by 0.01 e in the median, and by about 0.3 e at most, in perchlorates, where our DFT code's match a calculation with all the electrons."}, "notes": ["A Bader charge is not an oxidation state: in a salt it's usually smaller, and in an alloy it also counts how the atoms share the space.", "Our own script averages the atoms' charges, and gives any maximum of the density on a bond between two like atoms of a non-metal or metalloid to those atoms.", "Electrons between the atoms, as in an electride, count as an atom's unless the density has a maximum there."], "values": {"mean_charges_e": {"Ni": 0.2, "Ru": 0.02, "In": 0.62, "C": -1.04}, "mean_basin_volumes_Å3": {"Ni": 11.1, "Ru": 15.0, "In": 15.3, "C": 8.1}}, "structure": {"cell": {"a": 3.898, "c": 3.983}, "sites": [["Ni", "2e", 0, 0.5, 0.5], ["Ru", "1a", 0, 0, 0], ["In", "1c", 0.5, 0.5, 0], ["C", "1b", 0, 0, 0.5]], "relaxed_in": "r²SCAN", "starting_structure": "a calculated one from the Alexandria database"}, "ground_state": {"method": "r²SCAN", "program": "our DFT code", "energy_above_hull_meV_per_atom": 63, "magnetic_order": "none"}, "run_times": {"this_property": ["Our DFT code, r²SCAN single point with Bader charges (5 atoms, 1,458 k-points): 14 s on 4 vCPUs (AMD EPYC)."]}}